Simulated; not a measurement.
{"series": "on β-Si₃N₄(0001) with 6.0 NH₂ and 6.0 NH per nm²: first WCl₅ binds at N–H and loses Cl as HCl; and in this step NH₃ replaces the grafted group's Cl with NH₂, releasing HCl, with or without a helper, whose own adsorption counts in energies from the gas", "what_changes": "the helping molecule", "about": "These values are gathered from the members' own records, and the series may have further members that aren't given here. A pair of members is compared in the methods that have both. The methods disagree on it if two put it in opposite orders, each by more than any stated margin, and it's otherwise too close to tell if one is within that margin. Signs are counted likewise. A percentage is null where the mean size is within the margin. Agreement between methods doesn't show that they're right.", "quantities": [{"quantity": "the barrier from the lowest earlier minimum on the surface to the saddle, in eV", "methods_and_checks": ["Plane-wave PAW DFT on slabs in the DFT code, with no zero-point terms. A learned potential proposed the structures, r²SCAN+rVV10 converged them, and any other method is a single point on those. This sort of step missed our check against measurements. Against 4 measured apparent activation energies, of silanes with silica's OH and of water with Al–CH₃, with zero-point terms added, r²SCAN+rVV10 was off by 0.27 eV on average (31% of their mean size), and too low in 2. On the same structures the error was 0.26 eV (30%) in HSE06-D3(BJ), 0.28 eV (33%) in rev-vdW-DF2, 0.48 eV (56%) in RPBE. Of 5 differences over 0.3 eV between those cases, r²SCAN+rVV10 had the right sign in 3, and was off by 0.45 eV (55%) on average. One reference was measured in supercritical CO₂, and one is our slope through two measured rates. No barrier of a metal precursor, or on a nitride, was checked. As a rough test of energies, one molecule's ligand exchanges in r²SCAN+rVV10 released this share of a whole cycle's measured heat, which includes the film's condensation: 72% for Al₂O₃. RPBE has no dispersion term, so can put a state that dispersion binds, as it does a large adsorbed molecule, far too high. The methods' agreement is therefore also counted without it."], "members": [{"member": "none", "r²SCAN+rVV10": 1.17, "HSE06-D3(BJ)": 1.15, "rev-vdW-DF2": 1.09, "RPBE": 1.02, "ωB97M-V": 1.34}, {"member": "one NH₃ from the gas, which leaves bound to the hydrogen halide", "r²SCAN+rVV10": 1.12, "HSE06-D3(BJ)": 1.11, "rev-vdW-DF2": 1.06, "RPBE": 1.04, "ωB97M-V": 1.21}], "agreement": {"margin": 0.03, "all methods but RPBE": {"on_each_member's_sign": {"agree": 2, "disagree": 0}, "on_each_pair's_order": {"agree": 0, "disagree": 0, "too_close_to_tell": 1}}, "all methods": {"on_each_member's_sign": {"agree": 2, "disagree": 0}, "on_each_pair's_order": {"agree": 0, "disagree": 0, "too_close_to_tell": 1}}, "HSE06-D3(BJ) against r²SCAN+rVV10": {"on_each_member's_sign": {"agree": 2, "disagree": 0}, "on_each_pair's_order": {"agree": 1, "disagree": 0}, "mean_difference": -0.015, "mean_absolute_difference_as_percent_of_the_mean_size": 1.3, "mean_absolute_difference_in_changes_between_members_as_percent_of_their_mean_size": 20.0}, "rev-vdW-DF2 against r²SCAN+rVV10": {"on_each_member's_sign": {"agree": 2, "disagree": 0}, "on_each_pair's_order": {"agree": 0, "disagree": 0, "too_close_to_tell": 1}, "mean_difference": -0.07, "mean_absolute_difference_as_percent_of_the_mean_size": 6.1, "mean_absolute_difference_in_changes_between_members_as_percent_of_their_mean_size": 40.0}, "ωB97M-V against r²SCAN+rVV10": {"on_each_member's_sign": {"agree": 2, "disagree": 0}, "on_each_pair's_order": {"agree": 1, "disagree": 0}, "mean_difference": 0.13, "mean_absolute_difference_as_percent_of_the_mean_size": 11.4, "mean_absolute_difference_in_changes_between_members_as_percent_of_their_mean_size": 160.0}, "RPBE against r²SCAN+rVV10": {"on_each_member's_sign": {"agree": 2, "disagree": 0}, "on_each_pair's_order": {"agree": 0, "disagree": 0, "too_close_to_tell": 1}, "mean_difference": -0.115, "mean_absolute_difference_as_percent_of_the_mean_size": 10.0, "mean_absolute_difference_in_changes_between_members_as_percent_of_their_mean_size": 140.0}}}, {"quantity": "the largest rise on the whole way from the reactants to the products, any desorption included, in eV", "methods_and_checks": ["Plane-wave PAW DFT on slabs in the DFT code, with no zero-point terms. A learned potential proposed the structures, r²SCAN+rVV10 converged them, and any other method is a single point on those. This sort of step missed our check against measurements. Against 4 measured apparent activation energies, of silanes with silica's OH and of water with Al–CH₃, with zero-point terms added, r²SCAN+rVV10 was off by 0.27 eV on average (31% of their mean size), and too low in 2. On the same structures the error was 0.26 eV (30%) in HSE06-D3(BJ), 0.28 eV (33%) in rev-vdW-DF2, 0.48 eV (56%) in RPBE. Of 5 differences over 0.3 eV between those cases, r²SCAN+rVV10 had the right sign in 3, and was off by 0.45 eV (55%) on average. One reference was measured in supercritical CO₂, and one is our slope through two measured rates. No barrier of a metal precursor, or on a nitride, was checked. As a rough test of energies, one molecule's ligand exchanges in r²SCAN+rVV10 released this share of a whole cycle's measured heat, which includes the film's condensation: 72% for Al₂O₃. RPBE has no dispersion term, so can put a state that dispersion binds, as it does a large adsorbed molecule, far too high. The methods' agreement is therefore also counted without it."], "members": [{"member": "none", "r²SCAN+rVV10": 1.72, "HSE06-D3(BJ)": 1.68, "rev-vdW-DF2": 1.57, "RPBE": 1.09, "ωB97M-V": 1.74}, {"member": "one NH₃ from the gas, which leaves bound to the hydrogen halide", "r²SCAN+rVV10": 1.48, "HSE06-D3(BJ)": 1.46, "rev-vdW-DF2": 1.33, "RPBE": 1.04, "ωB97M-V": 1.6}], "agreement": {"margin": 0.03, "all methods but RPBE": {"on_each_member's_sign": {"agree": 2, "disagree": 0}, "on_each_pair's_order": {"agree": 1, "disagree": 0}}, "all methods": {"on_each_member's_sign": {"agree": 2, "disagree": 0}, "on_each_pair's_order": {"agree": 1, "disagree": 0}}, "HSE06-D3(BJ) against r²SCAN+rVV10": {"on_each_member's_sign": {"agree": 2, "disagree": 0}, "on_each_pair's_order": {"agree": 1, "disagree": 0}, "mean_difference": -0.03, "mean_absolute_difference_as_percent_of_the_mean_size": 1.9, "mean_absolute_difference_in_changes_between_members_as_percent_of_their_mean_size": 8.3}, "rev-vdW-DF2 against r²SCAN+rVV10": {"on_each_member's_sign": {"agree": 2, "disagree": 0}, "on_each_pair's_order": {"agree": 1, "disagree": 0}, "mean_difference": -0.15, "mean_absolute_difference_as_percent_of_the_mean_size": 9.4, "mean_absolute_difference_in_changes_between_members_as_percent_of_their_mean_size": 0.0}, "ωB97M-V against r²SCAN+rVV10": {"on_each_member's_sign": {"agree": 2, "disagree": 0}, "on_each_pair's_order": {"agree": 1, "disagree": 0}, "mean_difference": 0.07, "mean_absolute_difference_as_percent_of_the_mean_size": 4.4, "mean_absolute_difference_in_changes_between_members_as_percent_of_their_mean_size": 41.7}, "RPBE against r²SCAN+rVV10": {"on_each_member's_sign": {"agree": 2, "disagree": 0}, "on_each_pair's_order": {"agree": 1, "disagree": 0}, "mean_difference": -0.535, "mean_absolute_difference_as_percent_of_the_mean_size": 33.4, "mean_absolute_difference_in_changes_between_members_as_percent_of_their_mean_size": 79.2}}}, {"quantity": "the saddle's energy from the gas, in eV", "methods_and_checks": ["Plane-wave PAW DFT on slabs in the DFT code, with no zero-point terms. A learned potential proposed the structures, r²SCAN+rVV10 converged them, and any other method is a single point on those. This sort of step missed our check against measurements. Against 4 measured apparent activation energies, of silanes with silica's OH and of water with Al–CH₃, with zero-point terms added, r²SCAN+rVV10 was off by 0.27 eV on average (31% of their mean size), and too low in 2. On the same structures the error was 0.26 eV (30%) in HSE06-D3(BJ), 0.28 eV (33%) in rev-vdW-DF2, 0.48 eV (56%) in RPBE. Of 5 differences over 0.3 eV between those cases, r²SCAN+rVV10 had the right sign in 3, and was off by 0.45 eV (55%) on average. One reference was measured in supercritical CO₂, and one is our slope through two measured rates. No barrier of a metal precursor, or on a nitride, was checked. As a rough test of energies, one molecule's ligand exchanges in r²SCAN+rVV10 released this share of a whole cycle's measured heat, which includes the film's condensation: 72% for Al₂O₃. RPBE has no dispersion term, so can put a state that dispersion binds, as it does a large adsorbed molecule, far too high. The methods' agreement is therefore also counted without it."], "members": [{"member": "none", "r²SCAN+rVV10": 0.19, "HSE06-D3(BJ)": 0.23, "rev-vdW-DF2": 0.21, "RPBE": 0.6, "ωB97M-V": 0.34}, {"member": "one NH₃ from the gas, which leaves bound to the hydrogen halide", "r²SCAN+rVV10": -0.26, "HSE06-D3(BJ)": -0.19, "rev-vdW-DF2": -0.18, "RPBE": 0.47, "ωB97M-V": -0.16}], "agreement": {"margin": 0.03, "all methods but RPBE": {"on_each_member's_sign": {"agree": 2, "disagree": 0}, "on_each_pair's_order": {"agree": 1, "disagree": 0}}, "all methods": {"on_each_member's_sign": {"agree": 1, "disagree": 1}, "on_each_pair's_order": {"agree": 1, "disagree": 0}}, "HSE06-D3(BJ) against r²SCAN+rVV10": {"on_each_member's_sign": {"agree": 2, "disagree": 0}, "on_each_pair's_order": {"agree": 1, "disagree": 0}, "mean_difference": 0.055, "mean_absolute_difference_as_percent_of_the_mean_size": 24.4, "mean_absolute_difference_in_changes_between_members_as_percent_of_their_mean_size": 6.7}, "rev-vdW-DF2 against r²SCAN+rVV10": {"on_each_member's_sign": {"agree": 2, "disagree": 0}, "on_each_pair's_order": {"agree": 1, "disagree": 0}, "mean_difference": 0.05, "mean_absolute_difference_as_percent_of_the_mean_size": 22.2, "mean_absolute_difference_in_changes_between_members_as_percent_of_their_mean_size": 13.3}, "ωB97M-V against r²SCAN+rVV10": {"on_each_member's_sign": {"agree": 2, "disagree": 0}, "on_each_pair's_order": {"agree": 1, "disagree": 0}, "mean_difference": 0.125, "mean_absolute_difference_as_percent_of_the_mean_size": 55.6, "mean_absolute_difference_in_changes_between_members_as_percent_of_their_mean_size": 11.1}, "RPBE against r²SCAN+rVV10": {"on_each_member's_sign": {"agree": 1, "disagree": 1}, "on_each_pair's_order": {"agree": 1, "disagree": 0}, "mean_difference": 0.57, "mean_absolute_difference_as_percent_of_the_mean_size": 253.3, "mean_absolute_difference_in_changes_between_members_as_percent_of_their_mean_size": 71.1}}}, {"quantity": "the adsorption energy, in eV", "methods_and_checks": ["Plane-wave PAW DFT on slabs in the DFT code, with no zero-point terms. A learned potential proposed the structures, r²SCAN+rVV10 converged them, and any other method is a single point on those. This sort of step missed our check against measurements. Against 4 measured apparent activation energies, of silanes with silica's OH and of water with Al–CH₃, with zero-point terms added, r²SCAN+rVV10 was off by 0.27 eV on average (31% of their mean size), and too low in 2. On the same structures the error was 0.26 eV (30%) in HSE06-D3(BJ), 0.28 eV (33%) in rev-vdW-DF2, 0.48 eV (56%) in RPBE. Of 5 differences over 0.3 eV between those cases, r²SCAN+rVV10 had the right sign in 3, and was off by 0.45 eV (55%) on average. One reference was measured in supercritical CO₂, and one is our slope through two measured rates. No barrier of a metal precursor, or on a nitride, was checked. As a rough test of energies, one molecule's ligand exchanges in r²SCAN+rVV10 released this share of a whole cycle's measured heat, which includes the film's condensation: 72% for Al₂O₃. RPBE has no dispersion term, so can put a state that dispersion binds, as it does a large adsorbed molecule, far too high. The methods' agreement is therefore also counted without it."], "members": [{"member": "none", "r²SCAN+rVV10": -0.99, "HSE06-D3(BJ)": -0.92, "rev-vdW-DF2": -0.88, "RPBE": -0.42, "ωB97M-V": -1.0}, {"member": "one NH₃ from the gas, which leaves bound to the hydrogen halide", "r²SCAN+rVV10": -1.37, "HSE06-D3(BJ)": -1.31, "rev-vdW-DF2": -1.24, "RPBE": -0.57, "ωB97M-V": -1.37}], "agreement": {"margin": 0.03, "all methods but RPBE": {"on_each_member's_sign": {"agree": 2, "disagree": 0}, "on_each_pair's_order": {"agree": 1, "disagree": 0}}, "all methods": {"on_each_member's_sign": {"agree": 2, "disagree": 0}, "on_each_pair's_order": {"agree": 1, "disagree": 0}}, "HSE06-D3(BJ) against r²SCAN+rVV10": {"on_each_member's_sign": {"agree": 2, "disagree": 0}, "on_each_pair's_order": {"agree": 1, "disagree": 0}, "mean_difference": 0.065, "mean_absolute_difference_as_percent_of_the_mean_size": 5.5, "mean_absolute_difference_in_changes_between_members_as_percent_of_their_mean_size": 2.6}, "rev-vdW-DF2 against r²SCAN+rVV10": {"on_each_member's_sign": {"agree": 2, "disagree": 0}, "on_each_pair's_order": {"agree": 1, "disagree": 0}, "mean_difference": 0.12, "mean_absolute_difference_as_percent_of_the_mean_size": 10.2, "mean_absolute_difference_in_changes_between_members_as_percent_of_their_mean_size": 5.3}, "ωB97M-V against r²SCAN+rVV10": {"on_each_member's_sign": {"agree": 2, "disagree": 0}, "on_each_pair's_order": {"agree": 1, "disagree": 0}, "mean_difference": -0.005, "mean_absolute_difference_as_percent_of_the_mean_size": 0.4, "mean_absolute_difference_in_changes_between_members_as_percent_of_their_mean_size": 2.6}, "RPBE against r²SCAN+rVV10": {"on_each_member's_sign": {"agree": 2, "disagree": 0}, "on_each_pair's_order": {"agree": 1, "disagree": 0}, "mean_difference": 0.685, "mean_absolute_difference_as_percent_of_the_mean_size": 58.1, "mean_absolute_difference_in_changes_between_members_as_percent_of_their_mean_size": 60.5}}}, {"quantity": "the reaction energy, in eV", "methods_and_checks": ["Plane-wave PAW DFT on slabs in the DFT code, with no zero-point terms. A learned potential proposed the structures, r²SCAN+rVV10 converged them, and any other method is a single point on those. This sort of step missed our check against measurements. Against 4 measured apparent activation energies, of silanes with silica's OH and of water with Al–CH₃, with zero-point terms added, r²SCAN+rVV10 was off by 0.27 eV on average (31% of their mean size), and too low in 2. On the same structures the error was 0.26 eV (30%) in HSE06-D3(BJ), 0.28 eV (33%) in rev-vdW-DF2, 0.48 eV (56%) in RPBE. Of 5 differences over 0.3 eV between those cases, r²SCAN+rVV10 had the right sign in 3, and was off by 0.45 eV (55%) on average. One reference was measured in supercritical CO₂, and one is our slope through two measured rates. No barrier of a metal precursor, or on a nitride, was checked. As a rough test of energies, one molecule's ligand exchanges in r²SCAN+rVV10 released this share of a whole cycle's measured heat, which includes the film's condensation: 72% for Al₂O₃. RPBE has no dispersion term, so can put a state that dispersion binds, as it does a large adsorbed molecule, far too high. The methods' agreement is therefore also counted without it."], "members": [{"member": "none", "r²SCAN+rVV10": 0.59, "HSE06-D3(BJ)": 0.62, "rev-vdW-DF2": 0.55, "RPBE": 0.54, "ωB97M-V": 0.57}, {"member": "one NH₃ from the gas, which leaves bound to the hydrogen halide", "r²SCAN+rVV10": 0.1, "HSE06-D3(BJ)": 0.15, "rev-vdW-DF2": 0.09, "RPBE": 0.18, "ωB97M-V": 0.24}], "agreement": {"margin": 0.03, "all methods but RPBE": {"on_each_member's_sign": {"agree": 2, "disagree": 0}, "on_each_pair's_order": {"agree": 1, "disagree": 0}}, "all methods": {"on_each_member's_sign": {"agree": 2, "disagree": 0}, "on_each_pair's_order": {"agree": 1, "disagree": 0}}, "HSE06-D3(BJ) against r²SCAN+rVV10": {"on_each_member's_sign": {"agree": 2, "disagree": 0}, "on_each_pair's_order": {"agree": 1, "disagree": 0}, "mean_difference": 0.04, "mean_absolute_difference_as_percent_of_the_mean_size": 11.6, "mean_absolute_difference_in_changes_between_members_as_percent_of_their_mean_size": 4.1}, "rev-vdW-DF2 against r²SCAN+rVV10": {"on_each_member's_sign": {"agree": 2, "disagree": 0}, "on_each_pair's_order": {"agree": 1, "disagree": 0}, "mean_difference": -0.025, "mean_absolute_difference_as_percent_of_the_mean_size": 7.2, "mean_absolute_difference_in_changes_between_members_as_percent_of_their_mean_size": 6.1}, "ωB97M-V against r²SCAN+rVV10": {"on_each_member's_sign": {"agree": 2, "disagree": 0}, "on_each_pair's_order": {"agree": 1, "disagree": 0}, "mean_difference": 0.06, "mean_absolute_difference_as_percent_of_the_mean_size": 23.2, "mean_absolute_difference_in_changes_between_members_as_percent_of_their_mean_size": 32.7}, "RPBE against r²SCAN+rVV10": {"on_each_member's_sign": {"agree": 2, "disagree": 0}, "on_each_pair's_order": {"agree": 1, "disagree": 0}, "mean_difference": 0.015, "mean_absolute_difference_as_percent_of_the_mean_size": 18.8, "mean_absolute_difference_in_changes_between_members_as_percent_of_their_mean_size": 26.5}}}]}